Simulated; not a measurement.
{"formula": "Ba2TiTaS6", "space_group": "R-3m", "property": "electric field gradients and quadrupole couplings", "method": {"name": "r²SCAN", "program": "dft", "known_error": "In our tests on 74 crystals, 83 quadrupole couplings of various elements lay typically 10% from the measured ones, and within 25% four times in five, though small ones can be far off."}, "notes": ["The gradients are for atoms at rest. Vzz is the tensor's principal value of largest size. A coupling is the size of eQVzz/h, for the isotope's tabulated quadrupole moment Q (Stone, IAEA, INDC(NDS)-0833, 2021). A site's number counts its element's sites in the structure's order.", "Spin–orbit coupling is left out, which can move the gradients at and beside Ta. In our tests it moved some heavy elements' by next to nothing, and Bi's in Bi₂Se₃ by over half."], "caution": "Some of these results are doubtful; see the notes after them.", "structure": {"cell": {"a": 6.875, "c": 34.108}, "sites": [["Ba", "6c", 0, 0, 0.1224], ["Ba", "6c", 0, 0, 0.2941], ["Ti", "6c", 0, 0, 0.4188], ["Ta", "3a", 0, 0, 0], ["Ta", "3b", 0, 0, 0.5], ["S", "18h", 0.1661, 0.8339, 0.2092], ["S", "18h", 0.1668, 0.8332, 0.6257]], "relaxed_in": "r²SCAN", "starting_structure": "a calculated one from the Alexandria database"}, "values": {"sites": {"Ba1": {"Vzz_1e21_V_per_m2": 1.78, "asymmetry": 0.0, "isotope": "137Ba", "quadrupole_coupling_size_MHz": 10.2, "highest_NQR_line_MHz": 5.08}, "Ba2": {"Vzz_1e21_V_per_m2": 1.22, "asymmetry": 0.0, "isotope": "137Ba", "quadrupole_coupling_size_MHz": 6.95, "highest_NQR_line_MHz": 3.48}, "Ti": {"Vzz_1e21_V_per_m2": -4.05, "asymmetry": 0.0, "Vzz_axis": "along c", "isotope": "49Ti", "quadrupole_coupling_size_MHz": 24.2, "highest_NQR_line_MHz": 5.18}, "Ta1": {"Vzz_1e21_V_per_m2": -0.84, "asymmetry": 0.0, "isotope": "181Ta", "quadrupole_coupling_size_MHz": 64.6, "highest_NQR_line_MHz": 13.8}, "Ta2": {"Vzz_1e21_V_per_m2": -30.9, "asymmetry": 0.0, "isotope": "181Ta", "quadrupole_coupling_size_MHz": 2366, "highest_NQR_line_MHz": 507}, "S1": {"Vzz_1e21_V_per_m2": -1.14, "asymmetry": 0.83, "isotope": "33S", "quadrupole_coupling_size_MHz": 1.91, "highest_NQR_line_MHz": 1.06}, "S2": {"Vzz_1e21_V_per_m2": 3.51, "asymmetry": 0.03, "isotope": "33S", "quadrupole_coupling_size_MHz": 5.88, "highest_NQR_line_MHz": 2.94}}}, "ground_state": {"method": "r²SCAN", "program": "dft", "energy_above_hull_meV_per_atom": 30, "magnetic_order": "none"}, "notes_on_the_results": {"notes": ["Where the asymmetry is near 1, Vzz's sign and axis say little.", "The remaining notes are on the crystal's structure and ground state.", "The crystal lies 30 meV per atom above another structure of this formula, one from our own calculations in space group P-3m1.", "In r²SCAN, a gap as narrow as this crystal's is often half the real one, or less."]}, "run_times": {"this_property": ["r²SCAN single point with electric field gradients (20 atoms, 108 k-points): 18 s on 4 vCPUs (AMD EPYC)."]}}